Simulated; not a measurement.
{"formula": "Se", "space_group": "C222_1", "property": "effective masses", "method": {"name": "r²SCAN+rVV10 without spin–orbit coupling or phonons, as the bare bands' conductivity masses, averaged over each edge's carriers at 300 K", "program": "The DFT code and BoltzTraP2 26.3.1", "known_error": "In our tests against HSE06 with spin–orbit coupling, r²SCAN's mean masses were 8% off for the electrons of 12 semiconductors and 13% off for the holes of nine, which were mostly too light."}, "notes": ["A carrier's mass is the harmonic mean over directions.", "The distance to the next band is the least at one k-point, among the states within 0.1 eV of the edge.", "Coordinates of k are in the reciprocal axes of the conventional cell.", "The remaining notes are on the crystal's structure and ground state.", "The crystal's relaxation began in space group C2 with 4 atoms in the primitive cell, and ended within 0.03 Å of the higher symmetry of space group C222_1.", "The gap in r²SCAN+rVV10 is typically 20 to 30% too narrow, by our tests."], "caution": "The crystal's structure or ground state is in some doubt; see the notes after the results.", "values": {"electron_mass_mₑ": 0.9, "electron_masses_by_direction_mₑ": {"along c": 0.78, "along a": 0.8, "along b": 1.2}, "electron_density_of_states_mass_mₑ": 2.3, "effective_density_of_conduction_states_at_300_K_per_cm3": 8.6e+19, "conduction_bottom_at": "near k = (0.44, 0.43, 0)", "distance_to_the_next_conduction_band_eV": 0.04, "hole_mass_mₑ": 0.99, "hole_masses_by_direction_mₑ": {"along c": 0.9, "along a": 0.94, "along b": 1.2}, "hole_density_of_states_mass_mₑ": 2.2, "effective_density_of_valence_states_at_300_K_per_cm3": 8.1e+19, "valence_top_at": "near k = (0, 1, 0.45)", "distance_to_the_next_valence_band_eV": 0.0}, "measured": ["Measured on Se (trigonal, P3121): hole mass 1.4 m_e (density-of-states)."], "structure": {"cell": {"a": 5.477, "b": 8.5, "c": 5.02}, "sites": [["Se", "8c", 0.1932, 0.1049, 0.1689]], "relaxed_in": "r²SCAN+rVV10", "starting_structure": "a calculated one from the Alexandria database"}, "ground_state": {"method": "r²SCAN+rVV10", "program": "dft", "energy_above_hull_meV_per_atom": 39, "magnetic_order": "none"}, "notes_on_the_results": {"notes": ["The remaining notes are on the crystal's structure and ground state.", "Another structure of this formula, a measured one (COD 9008579) in space group P3_221, lies 39 meV per atom below the crystal."]}, "run_times": {"this_property": ["r²SCAN+rVV10 single point with band energies, 7 runs (4 atoms, 72 k-points): from 7 s (bands at 2 k-points) to 27 s (bands at 270 k-points) on 4 vCPUs (AMD EPYC), summing to 1.9 min.", "BoltzTraP2, band interpolation and Boltzmann transport (4 atoms, 4 bands, 613 irreducible k-points): 39 s on 4 vCPUs (AMD EPYC).", "Together these used 10 vCPU-minutes."]}}